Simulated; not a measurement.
{"formula": "Li8PtO6", "space_group": "R-3", "property": "electric field gradients and quadrupole couplings", "method": {"name": "r²SCAN", "program": "dft", "known_error": "In our tests on 74 crystals, 83 quadrupole couplings of various elements lay typically 10% from the measured ones, and within 25% four times in five, though small ones can be far off."}, "notes": ["The gradients are for atoms at rest. Vzz is the tensor's principal value of largest size. A coupling is the size of eQVzz/h, for the isotope's tabulated quadrupole moment Q (Stone, IAEA, INDC(NDS)-0833, 2021). A site's number counts its element's sites in the structure's order.", "Spin–orbit coupling is left out, which can move the gradients at and beside Pt. In our tests it moved some heavy elements' by next to nothing, and Bi's in Bi₂Se₃ by over half.", "The remaining notes are on the crystal's structure and ground state.", "In our tests on compounds of Rh, Ir, Pd, Pt or Au with oxygen or a halogen, the gap in r²SCAN was typically 30 to 50% narrower than HSE06's, which may itself be too wide."], "caution": "Some of these results are doubtful; see the notes after them.", "structure": {"cell": {"a": 5.391, "c": 14.95}, "sites": [["Li", "6c", 0, 0, 0.3424], ["Li", "18f", 0.0172, 0.3158, 0.2158], ["Pt", "3a", 0, 0, 0], ["O", "18f", 0.0122, 0.3168, 0.0803]], "relaxed_in": "r²SCAN", "starting_structure": "a calculated one from the Materials Project"}, "values": {"sites": {"Li1": {"Vzz_1e21_V_per_m2": 0.118, "asymmetry": 0.0, "Vzz_axis": "along c", "isotope": "7Li", "quadrupole_coupling_size_MHz": 0.115, "highest_NQR_line_MHz": 0.057}, "Li2": {"Vzz_1e21_V_per_m2": 0.09, "asymmetry": 0.86, "Vzz_axis": "towards a neighbouring O", "isotope": "7Li", "quadrupole_coupling_size_MHz": 0.087, "highest_NQR_line_MHz": 0.049}, "Pt": {"Vzz_1e21_V_per_m2": null}, "O": {"Vzz_1e21_V_per_m2": 12.1, "asymmetry": 0.09, "isotope": "17O", "quadrupole_coupling_size_MHz": 7.47, "highest_NQR_line_MHz": 2.24}}}, "ground_state": {"method": "r²SCAN", "program": "dft", "energy_above_hull_meV_per_atom": 0, "magnetic_order": "none"}, "notes_on_the_results": {"notes": ["In 10²¹ V/m², Vzz comes out as −1.35 (asymmetry 0.00) at Pt. That isn't given as a value, since it's what is left of large parts that cancel, on which our codes have disagreed.", "Where the asymmetry is near 1, Vzz's sign and axis say little."]}, "run_times": {"this_property": ["r²SCAN single point with electric field gradients (15 atoms, 7×7×7 k-mesh): 9 s on 4 vCPUs (AMD EPYC)."]}}